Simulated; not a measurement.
{"series": "Ions by the loss of OH from BF₃₋ₙ(OH)ₙ, in the gas", "what_changes": "the number of F ligands that OH replaces, n", "about": "These values are gathered from the members' own records, and the series may have further members that aren't given here. A pair of members is compared in the methods that have both. The methods disagree on it if two put it in opposite orders, each by more than any stated margin, and it's otherwise too close to tell if one is within that margin. Signs are counted likewise. A percentage is null where the mean size is within the margin. Agreement between methods doesn't show that they're right.", "quantities": [{"quantity": "the threshold at 0 K of dissociative attachment, with the electron on what is lost, in eV", "methods_and_checks": ["A threshold is the least energy that an electron has to bring for the parts at rest, with no barrier or resonance calculated, and a negative one means that the step gives out energy. Single points in PySCF, in a triple-zeta basis with diffuse functions (quadruple zeta for CCSD(T)), on ωB97X-D3(BJ) structures, with a shared spin–orbit shift and, unless the value is vertical, zero-point energy. A member may never have been made. Each ion has the lowest form that any start reached. Other isomers weren't searched for, and may lie lower. Thresholds of attachment aren't checked against measurements."], "members": [{"member": "e⁻ + BF2(OH) → BF2 + OH⁻", "ωB97M-V": 4.77, "PBE0-D3(BJ)": 4.69, "r²SCAN-D4": 4.57, "B2GP-PLYP-D3(BJ)": 4.64, "CCSD(T)": 4.67}, {"member": "e⁻ + BF(OH)2 → BF(OH) + OH⁻", "ωB97M-V": 4.68, "PBE0-D3(BJ)": 4.59, "r²SCAN-D4": 4.47, "B2GP-PLYP-D3(BJ)": 4.54, "CCSD(T)": 4.57}, {"member": "e⁻ + B(OH)3 → B(OH)2 + OH⁻", "ωB97M-V": 4.62, "PBE0-D3(BJ)": 4.53, "r²SCAN-D4": 4.41, "B2GP-PLYP-D3(BJ)": 4.49, "CCSD(T)": 4.52}], "agreement": {"margin": 0.05, "all methods": {"on_each_member's_sign": {"agree": 3, "disagree": 0}, "on_each_pair's_order": {"agree": 2, "disagree": 0, "too_close_to_tell": 1}}, "PBE0-D3(BJ) against ωB97M-V": {"on_each_member's_sign": {"agree": 3, "disagree": 0}, "on_each_pair's_order": {"agree": 3, "disagree": 0}, "mean_difference": -0.0867, "mean_absolute_difference_as_percent_of_the_mean_size": 1.8, "mean_absolute_difference_in_changes_between_members_as_percent_of_their_mean_size": 6.7}, "r²SCAN-D4 against ωB97M-V": {"on_each_member's_sign": {"agree": 3, "disagree": 0}, "on_each_pair's_order": {"agree": 3, "disagree": 0}, "mean_difference": -0.207, "mean_absolute_difference_as_percent_of_the_mean_size": 4.4, "mean_absolute_difference_in_changes_between_members_as_percent_of_their_mean_size": 6.7}, "B2GP-PLYP-D3(BJ) against ωB97M-V": {"on_each_member's_sign": {"agree": 3, "disagree": 0}, "on_each_pair's_order": {"agree": 2, "disagree": 0, "too_close_to_tell": 1}, "mean_difference": -0.133, "mean_absolute_difference_as_percent_of_the_mean_size": 2.8, "mean_absolute_difference_in_changes_between_members_as_percent_of_their_mean_size": 6.7}, "CCSD(T) against ωB97M-V": {"on_each_member's_sign": {"agree": 3, "disagree": 0}, "on_each_pair's_order": {"agree": 2, "disagree": 0, "too_close_to_tell": 1}, "mean_difference": -0.103, "mean_absolute_difference_as_percent_of_the_mean_size": 2.2, "mean_absolute_difference_in_changes_between_members_as_percent_of_their_mean_size": 6.7}}}, {"quantity": "the threshold at 0 K of dissociative ionisation, in eV", "methods_and_checks": ["A threshold is the least energy that an electron has to bring for the parts at rest, with no barrier or resonance calculated, and a negative one means that the step gives out energy. Single points in PySCF, in a triple-zeta basis with diffuse functions (quadruple zeta for CCSD(T)), on ωB97X-D3(BJ) structures, with a shared spin–orbit shift and, unless the value is vertical, zero-point energy. A member may never have been made. Each ion has the lowest form that any start reached. Other isomers weren't searched for, and may lie lower. The check that follows covers only the members that are marked as within it. On 16 measured thresholds of dissociative ionisation (of halomethanes, three hydrides and three carbonyls), ωB97M-V is off by a mean of 0.25 eV (2.1%), which passes the limit of 3% that was set beforehand, as do its trends."], "members": [{"member": "e⁻ + BF(OH)2 → BF(OH)⁺ + OH + 2 e⁻", "ωB97M-V": 13.86, "PBE0-D3(BJ)": 13.88, "r²SCAN-D4": 13.86, "B2GP-PLYP-D3(BJ)": 13.88, "CCSD(T)": 13.98}, {"member": "e⁻ + B(OH)3 → B(OH)2⁺ + OH + 2 e⁻", "ωB97M-V": 12.96, "PBE0-D3(BJ)": 12.96, "r²SCAN-D4": 12.94, "B2GP-PLYP-D3(BJ)": 12.98, "CCSD(T)": 13.11}], "agreement": {"margin": 0.05, "all methods": {"on_each_member's_sign": {"agree": 2, "disagree": 0}, "on_each_pair's_order": {"agree": 1, "disagree": 0}}, "PBE0-D3(BJ) against ωB97M-V": {"on_each_member's_sign": {"agree": 2, "disagree": 0}, "on_each_pair's_order": {"agree": 1, "disagree": 0}, "mean_difference": 0.01, "mean_absolute_difference_as_percent_of_the_mean_size": 0.1, "mean_absolute_difference_in_changes_between_members_as_percent_of_their_mean_size": 2.2}, "r²SCAN-D4 against ωB97M-V": {"on_each_member's_sign": {"agree": 2, "disagree": 0}, "on_each_pair's_order": {"agree": 1, "disagree": 0}, "mean_difference": -0.01, "mean_absolute_difference_as_percent_of_the_mean_size": 0.1, "mean_absolute_difference_in_changes_between_members_as_percent_of_their_mean_size": 2.2}, "B2GP-PLYP-D3(BJ) against ωB97M-V": {"on_each_member's_sign": {"agree": 2, "disagree": 0}, "on_each_pair's_order": {"agree": 1, "disagree": 0}, "mean_difference": 0.02, "mean_absolute_difference_as_percent_of_the_mean_size": 0.1, "mean_absolute_difference_in_changes_between_members_as_percent_of_their_mean_size": 0.0}, "CCSD(T) against ωB97M-V": {"on_each_member's_sign": {"agree": 2, "disagree": 0}, "on_each_pair's_order": {"agree": 1, "disagree": 0}, "mean_difference": 0.135, "mean_absolute_difference_as_percent_of_the_mean_size": 1.0, "mean_absolute_difference_in_changes_between_members_as_percent_of_their_mean_size": 3.3}}}, {"quantity": "the threshold at 0 K of dissociative attachment, with the electron on what remains, in eV", "methods_and_checks": ["A threshold is the least energy that an electron has to bring for the parts at rest, with no barrier or resonance calculated, and a negative one means that the step gives out energy. Single points in PySCF, in a triple-zeta basis with diffuse functions (quadruple zeta for CCSD(T)), on ωB97X-D3(BJ) structures, with a shared spin–orbit shift and, unless the value is vertical, zero-point energy. A member may never have been made. Each ion has the lowest form that any start reached. Other isomers weren't searched for, and may lie lower. Thresholds of attachment aren't checked against measurements."], "members": [{"member": "e⁻ + BF(OH)2 → BF(OH)⁻ + OH", "ωB97M-V": 5.52, "PBE0-D3(BJ)": 5.56, "r²SCAN-D4": 5.55, "B2GP-PLYP-D3(BJ)": 5.62, "CCSD(T)": 5.54}, {"member": "e⁻ + B(OH)3 → B(OH)2⁻ + OH", "ωB97M-V": 5.76, "PBE0-D3(BJ)": 5.78, "r²SCAN-D4": 5.75, "B2GP-PLYP-D3(BJ)": 5.83, "CCSD(T)": 5.74}], "agreement": {"margin": 0.05, "all methods": {"on_each_member's_sign": {"agree": 2, "disagree": 0}, "on_each_pair's_order": {"agree": 1, "disagree": 0}}, "PBE0-D3(BJ) against ωB97M-V": {"on_each_member's_sign": {"agree": 2, "disagree": 0}, "on_each_pair's_order": {"agree": 1, "disagree": 0}, "mean_difference": 0.03, "mean_absolute_difference_as_percent_of_the_mean_size": 0.5, "mean_absolute_difference_in_changes_between_members_as_percent_of_their_mean_size": 8.3}, "r²SCAN-D4 against ωB97M-V": {"on_each_member's_sign": {"agree": 2, "disagree": 0}, "on_each_pair's_order": {"agree": 1, "disagree": 0}, "mean_difference": 0.01, "mean_absolute_difference_as_percent_of_the_mean_size": 0.4, "mean_absolute_difference_in_changes_between_members_as_percent_of_their_mean_size": 16.7}, "B2GP-PLYP-D3(BJ) against ωB97M-V": {"on_each_member's_sign": {"agree": 2, "disagree": 0}, "on_each_pair's_order": {"agree": 1, "disagree": 0}, "mean_difference": 0.085, "mean_absolute_difference_as_percent_of_the_mean_size": 1.5, "mean_absolute_difference_in_changes_between_members_as_percent_of_their_mean_size": 12.5}, "CCSD(T) against ωB97M-V": {"on_each_member's_sign": {"agree": 2, "disagree": 0}, "on_each_pair's_order": {"agree": 1, "disagree": 0}, "mean_difference": 0.0, "mean_absolute_difference_as_percent_of_the_mean_size": 0.4, "mean_absolute_difference_in_changes_between_members_as_percent_of_their_mean_size": 16.7}}}]}